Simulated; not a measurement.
{"formula": "Mg3NiSi3", "space_group": "C2/m", "property": "optical response and colour of a metal", "method": {"name": "r²SCAN", "program": "dft", "known_error": "In our tests on 21 metals, its reflectance near 633 nm missed the measured one by 4 percentage points in the median, but by 19 to 28 in copper, TiN and AuAl₂, and in an earlier test by 38 in VN."}, "notes": ["The spectrum is that of independent particles, without local fields or spin–orbit coupling. The free electrons' damping isn't calculated, but taken as 0.1 eV. The transitions between bands are smeared by 0.1 eV, and their lifetimes, which would smooth peaks and dips, are left out.", "A reflectance is a flat surface's at normal incidence, and the colour is that of its mirror reflection in daylight. They and ε are means over polarisations. The film is free-standing and has that mean ε, and the sunlight is AM1.5G. The sphere is far smaller than the wavelength, and a value for a range is a mean over photon energy. The dip is the lowest clear local minimum from 390 to 750 nm, and its place is only rough.", "The lowest plasmon is taken as the first energy at which ε₁ rises through zero with an ε₂ under 2, or under 5 if that zero is sharp. The strongest peak of energy loss can lie far higher. Over 8 eV ε₁ often grazes zero, so the plasmon can be many eV wide, and another zero could have counted. Its energy hasn't been tested against measurement."], "values": {"unscreened_plasma_energy_of_free_electrons_eV": 4.41, "least_unscreened_plasma_energy_over_polarisations_eV": 3.48, "polarisation_of_plasmon_and_onset": "in the direction in which the crystal conducts best", "lowest_plasmon_eV": 16.08, "interband_onset_eV": null, "reflectance_percent": {"450 nm": 53, "550 nm": 45, "633 nm": 43, "650 nm": 43}, "permittivity_at_633_nm": {"ε1": 8.0, "ε2": 16}, "dip_in_reflectance": {"wavelength_nm": 610, "reflectance_percent": 43}, "interband_ε2": {"0.5 eV": 38, "0.75 eV": 21, "1 eV": 19, "1.25 eV": 16, "1.5 eV": 14, "2 eV": 15, "3 eV": 21, "5 eV": 8.5}, "colour_CIELAB": {"L*": 73, "a*": -1, "b*": -8, "C*": 8}, "sunlight_absorbed_by_an_opaque_piece_percent": 47, "daylight_through_a_10_nm_film_percent": 24, "width_of_hyperbolic_range_eV": 0.0, "absorption_of_a_small_sphere_in_water_um2_per_um3": {"400 to 700 nm": 10, "700 to 1350 nm": 7.3}, "mean_interband_ε2_from_800_to_2500_nm": 20}, "structure": {"cell": {"a": 9.402, "b": 4.02, "c": 12.985, "beta": 109.16}, "sites": [["Mg", "4i", 0.0289, 0, 0.3832], ["Mg", "4i", 0.1008, 0, 0.9145], ["Mg", "4i", 0.2511, 0, 0.24], ["Ni", "4i", 0.2546, 0, 0.6019], ["Si", "4i", 0.3632, 0, 0.4609], ["Si", "4i", 0.3894, 0, 0.9223], ["Si", "4i", 0.4584, 0, 0.7615]], "relaxed_in": "r²SCAN", "starting_structure": "a calculated one, made by putting other elements into a structure from the Materials Project or the Crystallography Open Database and relaxing it with the learned potential PET-OMat"}, "ground_state": {"method": "r²SCAN", "program": "dft", "energy_above_hull_meV_per_atom": 59, "magnetic_order": "none"}, "notes_on_the_results": {"notes": ["The free electrons' plasma energy is 4.41 eV (5.5 along b, 4.0 at 48° from c and 3.5 at 29° from a). The plasmon is given for light polarised in the direction in which the crystal conducts best. That polarisation's ε₁ first rises through zero at 1.75 eV, but with an ε₂ of 8.3 that is too damped to count as a plasmon. The lowest zero that is sharp, or has little loss, is the plasmon at 16.08 eV.", "Up to 8 eV, the mean ε₂ of the transitions between bands has a local peak of 24 at 2.7 eV. For light polarised in the direction in which the crystal conducts best, the ε₂ of the transitions between bands is already over 1 at 0.3 eV, the lowest energy that is looked at, so no onset is given. A clear window, in which it stays under 1 just above the plasmon, is looked for only where the plasmon lies under 5 eV.", "At 633 nm, by axis, ε is 3.6 + 8.4i along b, 10 + 17i at 42° from a and 10 + 21i at 23° from c. Depending on the polarisation, the reflectance runs from 34 to 51%, a contrast of 17 points.", "Between 0.5 and 5 eV, a small sphere of it in water absorbs with its most prominent peak at 1.67 eV, where its cross-section for each volume is 11 μm² per μm³ and ε is −1.8 + 8.4i for the polarisation that absorbs most. By 5 eV that cross-section has risen further, to 60. The sphere's plasmon needs ε₁ near −3.5 and a small ε₂.", "From 0.72 eV to 1.74 eV, ε₁ is negative for one polarisation and positive for another, and that is the widest of several such stretches. But to count as hyperbolic it has to be larger in size than ε₂ in both, and no such range is 0.05 eV wide. Within that stretch it comes nearest at 1.52 eV, where ε is −6.0 + 9.7i along b and 9.1 + 15i at 32° from a."]}, "run_times": {"this_property": ["r²SCAN single point with independent-particle optics (14 atoms, 288 k-points, 144-point k-mesh for the optics, 142 bands, k·p interpolation between the k-points): 43 s on 16 vCPUs (AMD EPYC)."]}}